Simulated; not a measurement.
{"formula": "KMoO2F3", "space_group": "Imma", "property": "effective masses", "method": {"name": "r²SCAN without spin–orbit coupling or phonons, as the bare bands' conductivity masses, averaged over each edge's carriers at 300 K", "program": "The DFT code and BoltzTraP2 26.3.1"}, "notes": ["A carrier's mass is the harmonic mean over directions.", "The distance to the next band is the least at one k-point, among the states within 0.1 eV of the edge.", "Values are capped at 50 mₑ. A heavier mass is only rough, and the interpolation's noise can make it far too light.", "Coordinates of k are in the reciprocal axes of the conventional cell.", "The remaining notes are on the crystal's structure and ground state.", "In a wide-gap oxide of Ti, V, Nb, Ta, Mo or W, the gap in r²SCAN is typically 0 to 15% below the measured edge of absorption, by our tests."], "caution": "Some of these results are doubtful; see the notes after them.", "values": {"electron_mass_mₑ": 4.4, "electron_masses_by_direction_mₑ": {"along a": 3.2, "along b": 3.8, "along c": 9.9}, "electron_density_of_states_mass_mₑ": 7.0, "effective_density_of_conduction_states_at_300_K_per_cm3": 4.6e+20, "conduction_bottom_at": "near k = (0, 0.4, 0)", "distance_to_the_next_conduction_band_eV": 0.06, "hole_mass_mₑ": 4.6, "hole_masses_by_direction_mₑ": {"along a": 1.5, "along c": "over 50", "along b": "over 50"}, "hole_density_of_states_mass_mₑ": 11, "effective_density_of_valence_states_at_300_K_per_cm3": 9.4e+20, "valence_top_at": "zone-boundary point k = (0, 0, 1)", "distance_to_the_next_valence_band_eV": 0.15}, "structure": {"cell": {"a": 5.471, "b": 6.308, "c": 12.942}, "sites": [["K", "4e", 0, 0.25, 0.6389], ["Mo", "4e", 0, 0.25, 0.1231], ["O", "8i", 0.2587, 0.25, 0.459], ["F", "4c", 0.25, 0.25, 0.25], ["F", "8h", 0, 0.0438, 0.8396]], "relaxed_in": "r²SCAN", "starting_structure": "a calculated one from the Open Quantum Materials Database"}, "ground_state": {"method": "r²SCAN", "program": "dft", "energy_above_hull_meV_per_atom": 0, "magnetic_order": "none"}, "notes_on_the_results": {"notes": ["Holes, whose edge lies at the zone-boundary point k = (0, 0, 1): 1.53 mₑ along a, 170 along c and 730 along b, with a harmonic mean of 4.55. Their density-of-states mass, with all bands and valleys, is 11.2 mₑ. At the edge's own wavevector, the next band lies 0.25 eV lower. Among the states within 0.1 eV of the edge, that vertical distance falls to about 0.15 eV."], "on_the_method": {"known_error": "We have no test on bands as narrow as its electrons' and holes', whose masses depend strongly on the functional, and whose real carriers often hop as small polarons."}}, "run_times": {"this_property": ["r²SCAN single point with band energies (14 atoms, 48 k-points, bands at 48 k-points): 8 s on 4 vCPUs (AMD EPYC).", "r²SCAN single point with band energies, 4 runs (14 atoms, 48 k-points): from 13 s (bands at 248 k-points) to 35 s (bands at 320 k-points) on 16 vCPUs, summing to 79 s.", "BoltzTraP2, band interpolation and Boltzmann transport (14 atoms, 7 bands, 542 irreducible k-points): 6 s on 4 vCPUs (AMD EPYC).", "Together these used 22 vCPU-minutes."]}}